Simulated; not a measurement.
{"formula": "TiTaZn", "space_group": "Cmme", "property": "optical response and colour of a metal", "method": {"name": "r²SCAN", "program": "dft", "known_error": "In our tests on 21 metals, its reflectance near 633 nm missed the measured one by 4 percentage points in the median, but by 19 to 28 in copper, TiN and AuAl₂, and in an earlier test by 38 in VN."}, "notes": ["The spectrum is that of independent particles, without local fields or spin–orbit coupling. The free electrons' damping isn't calculated, but taken as 0.1 eV. The transitions between bands are smeared by 0.1 eV, and their lifetimes, which would smooth peaks and dips, are left out.", "A reflectance is a flat surface's at normal incidence, and the colour is that of its mirror reflection in daylight. They and ε are means over polarisations. The film is free-standing and has that mean ε, and the sunlight is AM1.5G. The sphere is far smaller than the wavelength, and a value for a range is a mean over photon energy.", "These are the figures of the magnetic order that is given, and can change much with that order. The plasma energy and colour can be far off if the moments are false.", "The lowest plasmon is taken as the first energy at which ε₁ rises through zero with an ε₂ under 2, or under 5 if that zero is sharp. The strongest peak of energy loss can lie far higher. Over 8 eV ε₁ often grazes zero, so the plasmon can be many eV wide, and another zero could have counted. Its energy hasn't been tested against measurement.", "The remaining notes are on the crystal's structure and ground state.", "r²SCAN can give a metal moments that are too large, or that the real one lacks, and can choose the wrong order."], "caution": "The crystal's structure or ground state is in some doubt; see the notes after the results.", "values": {"unscreened_plasma_energy_of_free_electrons_eV": 4.59, "least_unscreened_plasma_energy_over_polarisations_eV": 3.41, "polarisation_of_plasmon_and_onset": "along a", "lowest_plasmon_eV": 17.69, "interband_onset_eV": null, "reflectance_percent": {"450 nm": 51, "550 nm": 52, "633 nm": 53, "650 nm": 54}, "permittivity_at_633_nm": {"ε1": -0.81, "ε2": 18}, "interband_ε2": {"0.5 eV": 92, "0.75 eV": 56, "1 eV": 48, "1.25 eV": 30, "1.5 eV": 21, "2 eV": 18, "3 eV": 17, "5 eV": 8.4}, "plasmonic_quality_−ε1/ε2_at_633_nm": 0.05, "colour_CIELAB": {"L*": 77, "a*": 0, "b*": 1, "C*": 1}, "sunlight_absorbed_by_an_opaque_piece_percent": 37, "daylight_through_a_10_nm_film_percent": 24, "width_of_hyperbolic_range_eV": 0.0, "absorption_of_a_small_sphere_in_water_um2_per_um3": {"400 to 700 nm": 14, "700 to 1350 nm": 5.0}, "mean_interband_ε2_from_800_to_2500_nm": 46}, "structure": {"cell": {"a": 3.605, "b": 4.204, "c": 13.047}, "sites": [["Ti", "4g", 0, 0.25, 0.2323], ["Ta", "4g", 0, 0.25, 0.5928], ["Zn", "4g", 0, 0.25, 0.9271]], "relaxed_in": "r²SCAN", "starting_structure": "a calculated one from the Alexandria database"}, "ground_state": {"method": "r²SCAN", "program": "dft", "energy_above_hull_meV_per_atom": 121, "magnetic_order": "antiferromagnetic", "kind_of_order_is_decided_in_this_method": false}, "notes_on_the_results": {"notes": ["The free electrons' plasma energy is 4.59 eV (5.5 along a, 4.6 along b and 3.4 along c). The plasmon is given for light polarised along a, where the crystal conducts best. That polarisation's ε₁ first rises through zero at 1.90 eV, but with an ε₂ of 17 that is too damped to count as a plasmon. The lowest zero that is sharp, or has little loss, is the plasmon at 17.69 eV.", "For light polarised along a, the ε₂ of the transitions between bands is already over 1 at 0.3 eV, the lowest energy that is looked at, so no onset is given. A clear window, in which it stays under 1 just above the plasmon, is looked for only where the plasmon lies under 5 eV.", "At 633 nm, by axis, ε is 0.77 + 17i along a, 1.1 + 22i along b and −4.3 + 15i along c. Depending on the polarisation, it reflects 51% along a, 54% along b and 55% along c, a contrast of 5 points by the unrounded values.", "The absorption of a small sphere of it in water has no strong, clear peak between 0.5 and 5 eV, but rises to 62 μm² per μm³ by 5 eV. The sphere's plasmon needs ε₁ near −3.5 and a small ε₂.", "From 1.83 eV to 3.65 eV, ε₁ is negative for one polarisation and positive for another, and that is the widest of several such stretches. But to count as hyperbolic it has to be larger in size than ε₂ in both, and no such range is 0.05 eV wide. Within that stretch it comes nearest at 2.84 eV, where ε is 2.7 + 17i along a, −0.10 + 20i along b and −2.2 + 14i along c.", "The remaining notes are on the crystal's structure and ground state.", "The crystal's relaxation began in space group Aem2 with 6 atoms in the primitive cell, and ended within 0.03 Å of the higher symmetry of space group Cmme.", "The magnetic order is undecided, since the lowest states are too close to rank with confidence."]}, "run_times": {"this_property": ["r²SCAN single point with independent-particle optics (6 atoms, 972 k-points, 90 bands, k·p interpolation between the k-points, spin-polarised): 2.5 min on 16 vCPUs (Intel Xeon)."]}}